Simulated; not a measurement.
{"formula": "SrMg4Pt2", "space_group": "P4_2/mnm", "property": "plasma frequency and Fermi velocity", "method": {"name": "r²SCAN", "program": "The DFT code and BoltzTraP2 26.3.1", "known_error": "In our tests on 28 metals, its plasma frequencies missed the measured ones by 13% in the median and were mostly too high, most of all in the magnets Fe and FeSn, at 1.7 and 2.6 times the measured."}, "notes": ["BoltzTraP2 interpolated the bands from 1170 irreducible k-points. The sums over the Fermi surface are at 300 K, without spin–orbit coupling. The plasma frequency is Drude's, unscreened. All electrons are taken to have one mean free path λ, which isn't calculated. Correlations that make electrons heavier are left out."], "structure": {"cell": {"a": 8.286, "c": 4.35}, "sites": [["Sr", "2a", 0, 0, 0], ["Mg", "8i", 0.165, 0.5878, 0], ["Pt", "4f", 0.2746, 0.2746, 0]], "relaxed_in": "r²SCAN", "starting_structure": "a calculated one from the Alexandria database"}, "values": {"plasma_frequency_eV": 4.86, "rms_fermi_velocity_1e5_m_per_s": 6.79, "resistivity_times_mean_free_path_1e-16_ohm_m2": 15.9, "lowest_plasma_frequency_eV": 4.69, "highest_plasma_frequency_eV": 5.18, "resistivity_times_mean_free_path_along_best_axis_1e-16_ohm_m2": 13.2, "resistivity_times_mean_free_path_along_worst_axis_1e-16_ohm_m2": 17.6}, "ground_state": {"method": "r²SCAN", "program": "dft", "energy_above_hull_meV_per_atom": 9, "magnetic_order": "none"}, "notes_on_the_results": {"notes": ["The plasma frequency is 4.69 eV in the ab plane and 5.18 along c, with a root mean square of 4.86. On their own k-mesh, these sums have 0.42 states per eV and atom at the Fermi level.", "The resistivity times λ is 17.6 × 10⁻¹⁶ Ω m² in the ab plane and 13.2 along c, with a harmonic mean of 15.9."]}, "run_times": {"this_property": ["r²SCAN single point with band energies, 9 runs (14 atoms, 160 k-points): from 9 s (bands at 36 k-points) to 51 s (bands at 1,170 k-points) on 16 vCPUs (AMD EPYC), summing to 3.4 min.", "BoltzTraP2, band interpolation and Boltzmann transport, 5 runs (14 atoms, 8 bands): from 4 s (36 irreducible k-points) to 18 s (1,170 irreducible k-points) on 4 vCPUs (AMD EPYC), summing to 42 s.", "Together these used 57 vCPU-minutes."]}}